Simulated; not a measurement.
{"series": "Core levels after adsorption of single atoms on bare Cu(111)", "what_changes": "the element", "about": "These values are gathered from the members' own records, and the series may have further members that aren't given here. A pair of members is compared in the methods that have both. The methods disagree on it if two put it in opposite orders, each by more than any stated margin, and it's otherwise too close to tell if one is within that margin. Signs are counted likewise. A percentage is null where the mean size is within the margin. Agreement between methods doesn't show that they're right.", "quantities": [{"quantity": "shift from the substrate's own line, of a surface atom that the species has changed, in eV", "methods_and_checks": ["Plane-wave PAW DFT in VASP 6.6.1, as the difference of total energies with and without a core hole, corrected on a surface for the hole's periodic images. Each functional takes the same structure, which r²SCAN+rVV10 in our DFT code relaxed, mostly from a learned potential's proposal. Each element's binding energies are tied to one measured line, so the functionals' agreement on their size shows little, and it's their changes between members that test them. The runs have a frozen core, and on our test molecules r²SCAN's 2p shifts of Al, Si, P and S were on average 6 to 7% larger than all-electron PySCF's, by up to 0.6 eV, and some metals' were off by as large a share or more. A small shift whose initial- and final-state parts nearly cancel can be off by a larger one. A member with unlike atoms of an element gives the sort that its note names. Unless the quantity names an element, that atom can be of another element from one member to the next, as the one that binds comes first. Outside metals each face has its own zero, its vacuum level, so a change of binding energy between faces includes that of their potentials, and spectra wouldn't show it as it stands. Members can differ in their site and coverage, and their own records have the known errors."], "members": [{"member": "H", "note": "2p3/2 of surface Cu bonded to H and 9 Cu", "r²SCAN": -0.11, "RPBE": -0.1, "PBEsol": -0.1}, {"member": "N", "note": "2p3/2 of surface Cu bonded to 9 Cu, and to N of the species", "r²SCAN": -0.04, "RPBE": -0.02, "PBEsol": -0.01}, {"member": "O", "note": "2p3/2 of surface Cu bonded to 9 Cu, and to O of the species", "r²SCAN": -0.41, "RPBE": -0.39, "PBEsol": -0.38}, {"member": "F", "note": "2p3/2 of surface Cu bonded to 9 Cu, and to F of the species; its sort is unchecked against measurements", "r²SCAN": -0.46, "RPBE": -0.47, "PBEsol": -0.47}, {"member": "S", "note": "2p3/2 of surface Cu bonded to 9 Cu, and to S of the species", "r²SCAN": -0.08, "RPBE": -0.07, "PBEsol": -0.06}, {"member": "Cl", "note": "2p3/2 of surface Cu bonded to 9 Cu, and to Cl of the species", "r²SCAN": -0.23, "RPBE": -0.24, "PBEsol": -0.23}, {"member": "Br", "note": "2p3/2 of surface Cu bonded to 9 Cu, and to Br of the species", "r²SCAN": -0.2, "RPBE": -0.2, "PBEsol": -0.21}, {"member": "I", "note": "2p3/2 of surface Cu bonded to 9 Cu, and to I of the species; its sort is unchecked against measurements", "r²SCAN": -0.11, "RPBE": -0.11, "PBEsol": -0.11}], "agreement": {"margin": 0.1, "all methods": {"on_each_member's_sign": {"agree": 5, "disagree": 0, "too_close_to_tell": 3}, "on_each_pair's_order": {"agree": 18, "disagree": 0, "too_close_to_tell": 10}}, "RPBE against r²SCAN": {"on_each_member's_sign": {"agree": 5, "disagree": 0, "too_close_to_tell": 3}, "on_each_pair's_order": {"agree": 18, "disagree": 0, "too_close_to_tell": 10}, "mean_difference": 0.005, "mean_absolute_difference_as_percent_of_the_mean_size": 4.9, "mean_absolute_difference_in_changes_between_members_as_percent_of_their_mean_size": 7.9}, "PBEsol against r²SCAN": {"on_each_member's_sign": {"agree": 5, "disagree": 0, "too_close_to_tell": 3}, "on_each_pair's_order": {"agree": 18, "disagree": 0, "too_close_to_tell": 10}, "mean_difference": 0.00875, "mean_absolute_difference_as_percent_of_the_mean_size": 6.7, "mean_absolute_difference_in_changes_between_members_as_percent_of_their_mean_size": 10.9}}}]}